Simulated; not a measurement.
{"formula": "C12H17NS", "space_group": "P2_1", "property": "electric field gradients and quadrupole couplings", "method": {"name": "r²SCAN+rVV10", "program": "dft", "known_error": "In our tests on 74 crystals, 83 quadrupole couplings of various elements lay typically 10% from the measured ones, and within 25% four times in five, though small ones can be far off."}, "notes": ["The gradients are for atoms at rest. Vzz is the tensor's principal value of largest size. A coupling is the size of eQVzz/h, for the isotope's tabulated quadrupole moment Q (Stone, IAEA, INDC(NDS)-0833, 2021). A site's number counts its element's sites in the structure's order.", "Our tests had no ²H, and no ¹⁴N in a molecule. Where water or a CH₃, NH₃ or NH₄ group turns, a measured coupling is an average, and can be far smaller.", "The remaining notes are on the crystal's structure and ground state.", "In a crystal of molecules, the gap in r²SCAN+rVV10 was typically 35 to 45% narrower than by G₀W₀ in our tests."], "caution": "Some of these results are doubtful; see the notes after them.", "values": {"sites": {"C1": {"Vzz_1e21_V_per_m2": 2.47, "asymmetry": 0.15}, "C2": {"Vzz_1e21_V_per_m2": 2.89, "asymmetry": 0.2}, "C3": {"Vzz_1e21_V_per_m2": 2.97, "asymmetry": 0.15}, "C4": {"Vzz_1e21_V_per_m2": 0.64, "asymmetry": 0.45}, "C5": {"Vzz_1e21_V_per_m2": -0.58, "asymmetry": 0.76}, "C6": {"Vzz_1e21_V_per_m2": -2.14, "asymmetry": 0.33}, "C7": {"Vzz_1e21_V_per_m2": 2.39, "asymmetry": 0.27}, "C8": {"Vzz_1e21_V_per_m2": 2.65, "asymmetry": 0.16}, "C9": {"Vzz_1e21_V_per_m2": 0.87, "asymmetry": 0.27}, "C10": {"Vzz_1e21_V_per_m2": -2.37, "asymmetry": 0.91}, "C11": {"Vzz_1e21_V_per_m2": 2.51, "asymmetry": 0.1}, "C12": {"Vzz_1e21_V_per_m2": 0.71, "asymmetry": 0.17}, "H1": {"Vzz_1e21_V_per_m2": 2.8, "asymmetry": 0.03, "isotope": "2H", "quadrupole_coupling_size_MHz": 0.193, "highest_NQR_line_MHz": 0.147}, "H2": {"Vzz_1e21_V_per_m2": 2.88, "asymmetry": 0.06, "isotope": "2H", "quadrupole_coupling_size_MHz": 0.199, "highest_NQR_line_MHz": 0.152}, "H3": {"Vzz_1e21_V_per_m2": 2.89, "asymmetry": 0.06, "isotope": "2H", "quadrupole_coupling_size_MHz": 0.2, "highest_NQR_line_MHz": 0.153}, "H4": {"Vzz_1e21_V_per_m2": 2.85, "asymmetry": 0.07, "isotope": "2H", "quadrupole_coupling_size_MHz": 0.197, "highest_NQR_line_MHz": 0.151}, "H5": {"Vzz_1e21_V_per_m2": 2.78, "asymmetry": 0.03, "isotope": "2H", "quadrupole_coupling_size_MHz": 0.192, "highest_NQR_line_MHz": 0.146}, "H6": {"Vzz_1e21_V_per_m2": 2.79, "asymmetry": 0.04, "isotope": "2H", "quadrupole_coupling_size_MHz": 0.193, "highest_NQR_line_MHz": 0.146}, "H7": {"Vzz_1e21_V_per_m2": 2.66, "asymmetry": 0.04, "isotope": "2H", "quadrupole_coupling_size_MHz": 0.184, "highest_NQR_line_MHz": 0.14}, "H8": {"Vzz_1e21_V_per_m2": 2.81, "asymmetry": 0.03, "isotope": "2H", "quadrupole_coupling_size_MHz": 0.194, "highest_NQR_line_MHz": 0.147}, "H9": {"Vzz_1e21_V_per_m2": 2.71, "asymmetry": 0.05, "isotope": "2H", "quadrupole_coupling_size_MHz": 0.187, "highest_NQR_line_MHz": 0.142}, "H10": {"Vzz_1e21_V_per_m2": 2.77, "asymmetry": 0.03, "isotope": "2H", "quadrupole_coupling_size_MHz": 0.191, "highest_NQR_line_MHz": 0.145}, "H11": {"Vzz_1e21_V_per_m2": 2.6, "asymmetry": 0.04, "isotope": "2H", "quadrupole_coupling_size_MHz": 0.18, "highest_NQR_line_MHz": 0.137}, "H12": {"Vzz_1e21_V_per_m2": 2.8, "asymmetry": 0.08, "isotope": "2H", "quadrupole_coupling_size_MHz": 0.193, "highest_NQR_line_MHz": 0.149}, "H13": {"Vzz_1e21_V_per_m2": 2.75, "asymmetry": 0.03, "isotope": "2H", "quadrupole_coupling_size_MHz": 0.19, "highest_NQR_line_MHz": 0.144}, "H14": {"Vzz_1e21_V_per_m2": 3.41, "asymmetry": 0.2, "isotope": "2H", "quadrupole_coupling_size_MHz": 0.236, "highest_NQR_line_MHz": 0.189}, "H15": {"Vzz_1e21_V_per_m2": 2.8, "asymmetry": 0.03, "isotope": "2H", "quadrupole_coupling_size_MHz": 0.193, "highest_NQR_line_MHz": 0.146}, "H16": {"Vzz_1e21_V_per_m2": 2.81, "asymmetry": 0.03, "isotope": "2H", "quadrupole_coupling_size_MHz": 0.194, "highest_NQR_line_MHz": 0.148}, "H17": {"Vzz_1e21_V_per_m2": 2.82, "asymmetry": 0.03, "isotope": "2H", "quadrupole_coupling_size_MHz": 0.195, "highest_NQR_line_MHz": 0.147}, "N": {"Vzz_1e21_V_per_m2": -9.88, "asymmetry": 0.2, "Vzz_axis": "at 71° to the line to its nearest atom, an H", "isotope": "14N", "quadrupole_coupling_size_MHz": 4.88, "highest_NQR_line_MHz": 3.91}, "S": {"Vzz_1e21_V_per_m2": -24.9, "asymmetry": 0.65, "isotope": "33S", "quadrupole_coupling_size_MHz": 41.8, "highest_NQR_line_MHz": 22.3}}}, "structure": {"cell": {"a": 7.179, "b": 7.769, "c": 9.88, "beta": 102.66}, "sites": [["C", "2a", 0.0157, 0, 0.1221], ["C", "2a", 0.0975, 0.1627, 0.1376], ["C", "2a", 0.1094, 0.8644, 0.2008], ["C", "2a", 0.1148, 0.5578, 0.5492], ["C", "2a", 0.2664, 0.8221, 0.664], ["C", "2a", 0.2707, 0.1931, 0.2311], ["C", "2a", 0.2825, 0.8922, 0.293], ["C", "2a", 0.2901, 0.6286, 0.6491], ["C", "2a", 0.3624, 0.1108, 0.7595], ["C", "2a", 0.3672, 0.0556, 0.3096], ["C", "2a", 0.4121, 0.9195, 0.7728], ["C", "2a", 0.4184, 0.8569, 0.9196], ["H", "2a", -0.0139, 0.5878, 0.5862], ["H", "2a", 0.0257, 0.2701, 0.0783], ["H", "2a", 0.051, 0.7352, 0.1888], ["H", "2a", 0.1188, 0.4803, 0.9516], ["H", "2a", 0.1017, 0.6144, 0.4462], ["H", "2a", 0.1232, 0.418, 0.5396], ["H", "2a", 0.1268, 0.8428, 0.6897], ["H", "2a", 0.2238, 0.1305, 0.7859], ["H", "2a", 0.2595, 0.8815, 0.5626], ["H", "2a", 0.2777, 0.8703, 0.9442], ["H", "2a", 0.2999, 0.5666, 0.7505], ["H", "2a", 0.3553, 0.7863, 0.3543], ["H", "2a", 0.3521, 0.1557, 0.6532], ["H", "2a", 0.4291, 0.479, 0.5305], ["H", "2a", 0.468, 0.1889, 0.8291], ["H", "2a", 0.4613, 0.7221, 0.9327], ["H", "2a", 0.4799, 0.4323, 0.005], ["N", "2a", 0.4602, 0.5816, 0.5954], ["S", "2a", 0.3449, 0.4082, 0.262]], "relaxed_in": "r²SCAN+rVV10", "starting_structure": "a measured one from the Crystallography Open Database"}, "ground_state": {"method": "r²SCAN+rVV10", "program": "dft", "energy_above_hull_meV_per_atom": 112, "magnetic_order": "none"}, "notes_on_the_results": {"notes": ["By Löwdin's projections, N's p orbital along the axis of Vzz holds 1.71 electrons, and the two across it 1.20 each on average. These counts move charge from anions to cations, so they compare only between sites with like neighbours, and to about 0.03 electron. In our tests such counts followed large changes of a gradient, but not always those of about 10%.", "Where the asymmetry is near 1, Vzz's sign and axis say little."]}, "run_times": {"this_property": ["r²SCAN+rVV10 single point with electric field gradients (62 atoms, 72 k-points): 20 s on 16 vCPUs (AMD EPYC).", "r²SCAN+rVV10 single point (62 atoms, 72 k-points): 37 s on 16 vCPUs (AMD EPYC).", "Together these used 15 vCPU-minutes."]}}